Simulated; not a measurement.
{"formula": "Tl3AsSe3", "space_group": "R3m", "property": "Bader charges", "method": {"name": "r²SCAN+rVV10, with Bader's analysis of the density", "program": "our DFT code", "known_error": "In our tests on over 100 crystals, our DFT code's and VASP's mean charges of an element differed by 0.01 e in the median, and by about 0.3 e at most, in perchlorates, where our DFT code's match a calculation with all the electrons."}, "notes": ["A Bader charge is not an oxidation state: in a salt it's usually smaller, and in an alloy it also counts how the atoms share the space.", "Our own script averages the atoms' charges, and gives any maximum of the density on a bond between two like atoms of a non-metal or metalloid to those atoms.", "The values leave out spin–orbit coupling.", "The remaining notes are on the crystal's structure and ground state.", "Without spin–orbit coupling, a narrow gap in r²SCAN+rVV10 of a compound of Sb, Te, Hg or Tl can be too wide as well as too narrow."], "structure": {"cell": {"a": 9.901, "c": 7.114}, "sites": [["Tl", "9b", 0.1287, 0.8713, 0], ["As", "3a", 0, 0, 0.5905], ["Se", "9b", 0.1257, 0.8743, 0.4427]], "relaxed_in": "r²SCAN+rVV10", "starting_structure": "a calculated one from the Materials Project"}, "values": {"mean_charges_e": {"Tl": 0.51, "As": 0.46, "Se": -0.66}, "mean_basin_volumes_Å3": {"Tl": 30.0, "As": 21.4, "Se": 30.0}}, "ground_state": {"method": "r²SCAN+rVV10", "program": "our DFT code", "energy_above_hull_meV_per_atom": 0, "magnetic_order": "none"}, "run_times": {"this_property": ["Our DFT code, r²SCAN+rVV10 single point with Bader charges (7 atoms, 6×6×6 k-mesh): 20 s on 4 vCPUs (AMD EPYC)."]}}